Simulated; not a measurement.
{"formula": "PrLuO3", "space_group": "Pnma", "property": "orbital make-up of the electronic states", "method": {"name": "r²SCAN, with Löwdin's projections of the states", "program": "our DFT code", "known_error": "In our tests on 61 crystals, our DFT code and VASP agreed within 0.05 eV on a centre and 1 point on a share nine times in ten, but another choice of orbitals often changes a share by 10 to 60% of itself, and typically moves a centre by 0.1 eV, or by 0.3 for an early metal's d and 0.7 for a metal's p."}, "notes": ["Our DFT code projects the states on free atoms' orbitals, made orthogonal by Löwdin's method, and our own script averages over energy, so counts and shares are approximate.", "A shell's centre is the mean energy of the middle 80% of its filled states, over all its element's atoms, and its marks are the means around their 10% and 90% points. Its count includes its share of the bonds, so a formally empty shell has one too.", "What a shell has below the lowest energy that is counted, as in the 2s bands of N, O and F, is left out, so its count can be short.", "Energies are from the valence-band top, and states are counted down to −12 eV. A shell may have gaps between its marks, so its centre is a mean and needn't be a level. Weight in a distant band can pull a mark far out, and the centre too.", "The shares of the highest filled and the lowest empty state are means over any states that are degenerate with them. Those within 0.3 eV can differ, since a flatter band nearby can outweigh that state.", "The rest of the states lies in shells that aren't named, such as most elements' outer s, or in no orbital, as between the atoms. Most metals' empty p shells aren't projected on, so their neighbours' counts and shares take in part of that weight.", "The d shells of Pr and Lu are wide enough to take in part of the neighbours' states, so their weight in the filled states can be too high.", "r²SCAN puts Lu's filled 4f levels too high, so their centre is too shallow, and their share of the highest filled states can be too high.", "These states are calculated without spin–orbit coupling, which would split Lu 4f.", "The remaining notes are on the crystal's structure and ground state.", "Pr is calculated as trivalent, with its 4f electrons held in the core, so their moment and levels are left out. Its PAW file is pslibrary's, regenerated with an added f projector that was set by agreement with VASP.", "Pr's filled 4f level can really lie above the anions' bands, and narrow the gap greatly.", "The gap in r²SCAN is usually too narrow, unless a real 4f level lies inside it."], "values": {"filled_shells": {"Pr 5d": {"electrons_per_atom": 1.2, "centre_eV": -2.37, "lower_mark_eV": -3.4, "upper_mark_eV": -1.0}, "Lu 5d": {"electrons_per_atom": 1.2, "centre_eV": -2.49, "lower_mark_eV": -3.4, "upper_mark_eV": -1.2}, "Lu 4f": {"electrons_per_atom": 14.0, "centre_eV": -1.39, "lower_mark_eV": -2.0, "upper_mark_eV": -0.7}, "O 2p": {"electrons_per_atom": 4.9, "centre_eV": -1.87, "lower_mark_eV": -3.2, "upper_mark_eV": -0.5}}, "shares_within_0.3_eV_of_the_valence_band_top_percent": {"O 2p": 65, "Lu 4f": 31, "Pr 5d": 1, "Lu 5d": 1, "the rest": 2}, "shares_within_0.3_eV_of_the_conduction_band_bottom_percent": {"Pr 5d": 61, "Lu 5d": 23, "O 2p": 9, "the rest": 7}, "shares_of_the_highest_filled_state_percent": {"O 2p": 71, "Lu 4f": 27, "the rest": 2}, "shares_of_the_lowest_empty_state_percent": {"Pr 5d": 70, "Lu 5d": 17, "O 2p": 5, "the rest": 8}}, "structure": {"cell": {"a": 6.007, "b": 8.342, "c": 5.759}, "sites": [["Pr", "4c", 0.0555, 0.25, 0.482], ["Lu", "4a", 0, 0, 0], ["O", "4c", 0.4463, 0.25, 0.6249], ["O", "8d", 0.1967, 0.5664, 0.6943]], "relaxed_in": "r²SCAN", "starting_structure": "a calculated one from the Materials Project"}, "ground_state": {"method": "r²SCAN", "program": "our DFT code", "energy_above_hull_meV_per_atom": 0, "magnetic_order_without_4f_moments": "none"}, "run_times": {"this_property": ["Our DFT code, r²SCAN single point with density of states (20 atoms, 60 k-points, 630-point k-mesh for the density of states): 38 s on 16 vCPUs (AMD EPYC)."]}}